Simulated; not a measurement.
{"formula": "Ag2BiV3S6", "space_group": "P-62m", "property": "magnetic ordering temperature, exchange couplings and magnons", "method": {"name": "r²SCAN linear response, with a classical Monte Carlo", "program": "The DFT code and UppASD 6.0.2"}, "notes": ["The spins are turned slightly, with all the electrons free to relax, and the energy is mapped on E = −Σ J e·e over pairs of unit vectors, so a positive J favours parallel spins.", "The model leaves out anisotropy, which can hold a collinear order against a small gain.", "The Curie–Weiss temperature is much rougher than an ordering temperature, and can have the wrong sign where couplings compete.", "A coupling's neighbours are the number of such pairs that an atom of its first site has, on average.", "The values leave out spin–orbit coupling.", "The remaining notes are on the crystal's structure and ground state.", "Without a U, r²SCAN can turn an insulating sulfide or selenide with moments into a metal, as r²SCAN did GaV₄S₈ in our tests, though most such metals had no gap in HSE06 either.", "r²SCAN can give a metal moments that are too large, or that the real one lacks, and can choose the wrong order."], "caution": "Some of these results are doubtful; see the notes after them.", "values": {"neel_temperature_K": null, "mean_field_temperature_K": null, "curie_weiss_temperature_K": -78, "model_keeps_the_order": false, "magnon_bandwidth_meV": null, "mean_spins_with_what_they_induce_μB": {"V": 0.68}, "chief_couplings": [{"pair": "V–V", "distance_Å": 3.15, "neighbours": 4, "spins": "33% opposed", "J_meV": {"from": -14.9, "to": 18.6}}, {"pair": "V–V", "distance_Å": 3.26, "neighbours": 0.667, "spins": "opposed", "J_meV": -10.9}, {"pair": "V–V", "distance_Å": 3.26, "neighbours": 0.667, "spins": "parallel", "J_meV": 8.5}, {"pair": "V–V", "distance_Å": 3.26, "neighbours": 0.667, "spins": "opposed", "J_meV": -7.9}, {"pair": "V–V", "distance_Å": 5.52, "neighbours": 6, "spins": "67% opposed", "J_meV": {"from": -6.4, "to": 0.3}}, {"pair": "V–V", "distance_Å": 6.3, "neighbours": 2, "spins": "67% opposed", "J_meV": 1.1}, {"pair": "V–V", "distance_Å": 6.41, "neighbours": 4, "spins": "67% opposed", "J_meV": {"from": 0.6, "to": 3.0}}, {"pair": "V–V", "distance_Å": 8.37, "neighbours": 4, "spins": "67% opposed", "J_meV": {"from": -1.6, "to": 0.3}}, {"pair": "V–V", "distance_Å": 8.5, "neighbours": 4, "spins": "33% opposed", "J_meV": {"from": -0.1, "to": 1.0}}, {"pair": "V–V", "distance_Å": 8.88, "neighbours": 8, "spins": "33% opposed", "J_meV": {"from": -0.32, "to": 0.1}}]}, "structure": {"cell": {"a": 5.518, "c": 8.306}, "sites": [["Ag", "2c", "1/3", "2/3", 0], ["Bi", "1a", 0, 0, 0], ["V", "3g", 0.3409, 0, 0.5], ["S", "2e", 0, 0, 0.331], ["S", "4h", "1/3", "2/3", 0.322]], "relaxed_in": "r²SCAN", "starting_structure": "a calculated one, made by putting other elements into a structure from the Materials Project or the Crystallography Open Database and relaxing it with the learned potential PET-OMat"}, "ground_state": {"method": "r²SCAN", "program": "dft", "energy_above_hull_meV_per_atom": 72, "magnetic_order": "antiferromagnetic", "kind_of_order_is_decided_in_this_method": null}, "notes_on_the_results": {"notes": ["In this calculation it is a metal.", "All of one atom's couplings add up to: V +47.5 meV. In such a sum each counts as positive where it favours this order. The model fades them out between 12 and 24 Å, and each sum is of the faded ones, though the chief couplings are given whole. Pairs that the crystal's symmetry relates have different couplings in this order, which no Heisenberg model on a rigid lattice would give. One cause may be that the order strains the cell, so that the pairs' lengths differ from those listed by up to 0.03 Å. The couplings are therefore averaged, and then add up to: V +4.21 meV. In the model, parallel spins lie 12 meV per spin above this order, with the structure held.", "Cooled in UppASD, the model ends in a spiral or canted state, 7.5 meV per spin below this order. That gain is 78.1% of the cooled state's energy. In that state the V–V pairs at 5.52 Å that are opposed in this order have a mean cosine of −0.33, and the V–V pairs at 6.41 Å that are opposed in this order have a mean cosine of +0.89. That is for the averaged couplings. With those that were calculated, a small turn lowers this order's energy markedly, so a canted state or another order may lie lower.", "In a classical Monte Carlo (UppASD) the cooled state orders at 41 K, against 74 K in mean field. Since that state isn't the collinear order that was calculated, neither of its temperatures is given as a value. Couplings from small turns may not hold so far from the calculated order, so they suggest only that turning some spins would lower it. In one direction its order has next to no stiffness, since its layers or chains are hardly coupled or since couplings cancel, and a lone layer or chain of such spins never quite orders. So the Monte Carlo's figure is only an estimate: the temperature at which the order spreads across the finite sample that was simulated, or across one of its layers. Whether and where the real crystal orders would depend on its anisotropy and on quantum fluctuations, which are left out.", "The response is on a k-mesh of 216 points, with a smearing of 0.1 eV.", "A metal's distant couplings converge slowly. In our test on 142 metals of up to 16 atoms, by the force theorem, a k-mesh 1.5 times as fine, with the couplings faded out by 36 Å, changed the mean-field temperature by a median 1%. It changed those stiffnesses and magnon speeds that we would give as values by a median 3%, and one in ten by over 14%, and it reversed the order's stability against small turns in 9 of the metals.", "The remaining notes are on the crystal's structure and ground state.", "Whether the kind of order is decided isn't given, since it didn't pass our checks.", "In its magnetic order, a distortion shifts atoms by up to 0.07 Å, which is averaged out in the structure that is given."]}, "run_times": {"this_property": ["r²SCAN single point (24 atoms, 40 k-points, spin-polarised, light settings): 16 s on 16 vCPUs (AMD EPYC).", "r²SCAN single point with exchange couplings (24 atoms, 216 k-points, spin-polarised): 22 min on 60 vCPUs (Intel Xeon).", "UppASD, classical Heisenberg Monte Carlo temperature scan with the model's ground state (6 spins and 2,370 couplings per cell, supercells of some thousands of spins): 12 min on 2 vCPUs (AMD EPYC).", "Together these used 23 vCPU-hours."]}}